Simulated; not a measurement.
{"formula": "GdNiAl4Ge2", "space_group": "R-3m", "property": "plasma frequency and Fermi velocity", "method": {"name": "r²SCAN", "program": "The DFT code and BoltzTraP2 26.3.1", "known_error": "In our tests on 28 metals, its plasma frequencies missed the measured ones by 13% in the median and were mostly too high, most of all in the magnets Fe and FeSn, at 1.7 and 2.6 times the measured."}, "notes": ["BoltzTraP2 interpolated the bands from 564 irreducible k-points. The sums over the Fermi surface are at 300 K, without spin–orbit coupling. The plasma frequency is Drude's, unscreened. All electrons are taken to have one mean free path λ, which isn't calculated. Correlations that make electrons heavier are left out.", "These are the figures of the magnetic order that is given, and can change much with that order.", "The remaining notes are on the crystal's structure and ground state.", "r²SCAN can choose the wrong magnetic order in a metal."], "caution": "The crystal's structure or ground state is in some doubt; see the notes after the results.", "structure": {"cell": {"a": 4.078, "c": 30.991}, "sites": [["Gd", "3a", 0, 0, 0], ["Ni", "3b", 0, 0, 0.5], ["Al", "6c", 0, 0, 0.1889], ["Al", "6c", 0, 0, 0.4232], ["Ge", "6c", 0, 0, 0.2758]], "relaxed_in": "r²SCAN", "starting_structure": "a calculated one from the Open Quantum Materials Database"}, "values": {"plasma_frequency_eV": 3.24, "rms_fermi_velocity_1e5_m_per_s": 6.71, "resistivity_times_mean_free_path_1e-16_ohm_m2": 33.2, "lowest_plasma_frequency_eV": 1.96, "highest_plasma_frequency_eV": 3.72, "resistivity_times_mean_free_path_along_best_axis_1e-16_ohm_m2": 25.2, "resistivity_times_mean_free_path_along_worst_axis_1e-16_ohm_m2": 91.4}, "ground_state": {"method": "r²SCAN", "program": "dft", "energy_above_hull_meV_per_atom": 0, "magnetic_order": "antiferromagnetic", "kind_of_order_is_decided_in_this_method": false}, "notes_on_the_results": {"notes": ["The plasma frequency is 3.72 eV in the ab plane and 1.96 along c, with a root mean square of 3.24. On their own k-mesh, these sums have 0.17 states per eV and atom at the Fermi level.", "The resistivity times λ is 25.2 × 10⁻¹⁶ Ω m² in the ab plane and 91.4 along c, with a harmonic mean of 33.2.", "The remaining notes are on the crystal's structure and ground state.", "The magnetic order is undecided, since the lowest states are too close to rank with confidence."]}, "run_times": {"this_property": ["r²SCAN single point with band energies, 8 runs (16 atoms, 361 k-points, spin-polarised): from 19 s (bands at 33 k-points) to 86 s (bands at 282 k-points) on 16 vCPUs (AMD EPYC), summing to 6.4 min.", "BoltzTraP2, band interpolation and Boltzmann transport, 4 runs (16 atoms): from 7 s (22 bands, 33 irreducible k-points) to 12 s (24 bands, 564 irreducible k-points) on 4 vCPUs (AMD EPYC), summing to 37 s.", "Together these used 1.8 vCPU-hours."]}}